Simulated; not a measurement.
{"formula": "MoCoP2", "space_group": "Pnma", "property": "Bader charges", "method": {"name": "r²SCAN, with Bader's analysis of the density", "program": "our DFT code", "known_error": "In our tests on over 100 crystals, our DFT code's and VASP's mean charges of an element differed by 0.01 e in the median, and by about 0.3 e at most, in perchlorates, where our DFT code's match a calculation with all the electrons."}, "notes": ["Sites are numbered by element in the order of the structure's list, and are given only where an element's atoms differ by 0.05 e or more.", "A Bader charge is not an oxidation state: in a salt it's usually smaller, and in an alloy it also counts how the atoms share the space.", "Our own script averages the atoms' charges, and gives any maximum of the density on a bond between two like atoms of a non-metal or metalloid to those atoms.", "Electrons between the atoms, as in an electride, count as an atom's unless the density has a maximum there.", "The remaining notes are on the crystal's structure and ground state.", "r²SCAN puts the magnetic metals Cr, Fe and Co too low in energy beside many of their compounds, so one that has been made can seem unstable, most of all where that element is among its competing phases."], "caution": "The crystal's structure or ground state is in some doubt; see the notes after the results.", "values": {"mean_charges_e": {"Mo": 0.92, "Co": 0.12, "P": -0.52}, "charges_of_unlike_sites_e": {"P1": -0.56, "P2": -0.48}, "mean_basin_volumes_Å3": {"Mo": 12.7, "Co": 9.8, "P": 14.1}}, "structure": {"cell": {"a": 5.281, "b": 3.244, "c": 11.871}, "sites": [["Mo", "4c", 0.0095, 0.25, 0.169], ["Co", "4c", 0.0065, 0.25, 0.4126], ["P", "4c", 0.1398, 0.25, 0.6899], ["P", "4c", 0.2002, 0.25, 0.9636]], "relaxed_in": "r²SCAN", "starting_structure": "a calculated one from the Alexandria database"}, "ground_state": {"method": "r²SCAN", "program": "our DFT code", "energy_above_hull_meV_per_atom": 32, "magnetic_order": "none"}, "notes_on_the_results": {"notes": ["The remaining notes are on the crystal's structure and ground state.", "The crystal lies 32 meV per atom above another structure of this formula, one from the Materials Project in space group P6_3/mmc."]}, "run_times": {"this_property": ["Our DFT code, r²SCAN single point with Bader charges (16 atoms, 420 k-points): 30 s on 16 vCPUs (Intel Xeon)."]}}